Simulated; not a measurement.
{"formula": "BaAgO2", "space_group": "Cmcm", "property": "band gap", "method": {"name": "HSE06, without phonons or spin–orbit coupling", "program": "dft", "known_error": "In our tests HSE06 closed several narrow gaps, of up to 0.3 eV, and an optical one of 0.75 eV. A zero can also be false where the real crystal has a lower symmetry."}, "notes": ["The calculation keeps the crystal's symmetry, so it could miss a gap that needs orbitals or charges to order, or atoms to pair."], "caution": "The crystal's structure or ground state is in some doubt; see the notes after the results.", "structure": {"cell": {"a": 3.839, "b": 17.424, "c": 4.328}, "sites": [["Ag", "4c", 0, 0.0628, 0.25], ["Ba", "4c", 0, 0.3317, 0.25], ["O", "4c", 0, 0.1824, 0.25], ["O", "4c", 0, 0.9417, 0.25]], "relaxed_in": "r²SCAN", "starting_structure": "a calculated one from the Materials Project"}, "values": {"band_gap_eV": 0.0}, "ground_state": {"method": "r²SCAN", "program": "dft", "energy_above_hull_meV_per_atom": 52, "band_gap_eV": 0.0, "magnetic_order": "none"}, "notes_on_the_results": {"notes": ["The remaining notes are on the crystal's structure and ground state.", "The crystal lies 52 meV per atom above another structure of this formula, one built by analogy with a form of CaAgO₂, in space group P4/mmm.", "By the formula's charges, there are holes on its Ag or its anions, which r²SCAN may spread too far. So the real crystal may have moments or a gap, as most other salts with such holes do in our calculations."]}, "run_times": {"this_property": ["HSE06 single point with band energies (8 atoms, 189 k-points, bands at 12 k-points): 36 s on 16 vCPUs (Intel Xeon).", "HSE06 single point (8 atoms, 189 k-points): 15 s on 16 vCPUs (Intel Xeon).", "Together these used 14 vCPU-minutes."]}}